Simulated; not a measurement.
{"material": "amorphous SiO₂/largely crystalline HfO₂ with an oxide layer of 50% La and 50% Y", "family": "dipole layers between amorphous silica and largely crystalline hafnia", "design": {"dopant": "Y", "codopant": "La", "share": 50}, "added_cations_1e14_per_cm2": {"La": 3.63, "Y": 3.63}, "method": "Learned potentials made this structure. NEP89 quenched the two films, and PET-MAD relaxed them, and then, with every mass set to 25 u, melted the middle of the stack at 5000 K, held it at 3200 K for 4.5 ps, cooled it to 1400 K in 9 ps and then to 100 K, and relaxed it. r²SCAN at 500 eV (PAW, Γ point, dipole correction) then relaxed it for up to 12 steps, towards 0.12 eV/Å. Atoms tagged 0 stayed where the potentials put them, and those tagged 2 moved as one body. The undoped stacks' and crystalline oxides' values were calculated beforehand in the DFT code, with the same PAW files. A threshold shift is the vacuum step of a blank, which is the same stack with a layer of HfO₂, less this stack's.", "check_against_measurements": "This method missed its check: for six elements, differences between mean shifts were 0.32 V off, where 0.25 was allowed and predicting no change gives 0.44. That supports a large change's direction, and not its size. The other quantities are unchecked. Measured with Y alone, in other stacks: −0.14 V for 0.1 nm of its oxide, and −0.22 V for 0.7 nm (Zheng et al., IEEE Transactions on Electron Devices, 2022).", "limits": "There is no silicon channel, gate metal or fixed charge, and the layer was put at the interface by hand. The potentials have no explicit long-range electrostatics. PET-MAD's energies favour large dipoles more than r²SCAN's do, so it probably exaggerates differences between layers. The slab's free faces can set its gap. The melt's height is fixed by an assumed volume for each oxide, which the added thickness mostly repeats.", "note": "This is one small glass. Its step scatters from glass to glass by 0.6 to 1.2 V, depending on the layer, so only the mean of many is a prediction. A state's shares are as the DFT code divides it among the atoms, and another division would give other shares.", "zero_of_the_shifts": "The blank only adds HfO₂ to HfO₂, which should shift nothing, yet its vacuum step lies 0.26 ± 0.05 V from that of the stack with no layer, for an unknown cause. So the zero of these shifts is unsure by about that much, and those from the blank were mostly more negative than the measured ones.", "threshold_shift_of_all_cells_V": {"mean": -0.47, "standard_error": 0.073, "cells": 127, "mean_from_the_stack_with_no_layer": -0.209}, "r2SCAN": {"vacuum_step_hafnia_less_silica_eV": -1.781, "slab_gap_eV": 3.877, "highest_filled_state_shares": {"Si": 0.02, "O": 0.95, "Hf": 0.01, "La": 0.0, "Y": 0.01}, "lowest_empty_state_shares": {"Si": 0.0, "O": 0.4, "Hf": 0.6, "La": 0.0, "Y": 0.0}, "threshold_shift_V": 0.165, "largest_force_left_eV_per_angstrom": 0.104, "dopants": {"La": {"effective_coordination_number": 4.82, "oxygen_bond_angstrom": 2.393, "share_of_its_oxygens_on_Si": 0.47, "share_of_its_oxygens_on_Hf": 0.68}, "Y": {"effective_coordination_number": 6.03, "oxygen_bond_angstrom": 2.278, "share_of_its_oxygens_on_Si": 0.55, "share_of_its_oxygens_on_Hf": 0.64}}, "Si_O_Si_bridges": 37, "oxygens_on_one_Si": 22, "O_O_bonds": 0}, "structure_from_the_learned_potentials": {"cell_angstrom": [10.5, 10.5, 29.0], "elements": "Si O Si O O O O O O Si O O O O Si Si O Si O Si O O O O Si O Si Si O O Si O O Si Si Si O O O Si O Si O O O Si Si Si Si O O O O O O O O O O O Si Si O O Si O O Si O O O O Hf O O O O O O O O O O O Hf Hf Hf O Hf O O O O O Hf Hf O O Hf O Hf O O O Hf O O O O Hf Hf O O Hf O O O O Hf Hf O O Hf Hf O O Hf O O Hf O O O Hf Hf O O O Hf O Hf O Hf O O La Y O La La O O Y O O O Y O O O O O La Y", "tags": "11101010110010101110000110000110000010011010110111100110111000100001110011112122211211121222111221212222121122212221211121121112211112211221222211111111111111111111", "positions_angstrom": [[5.443, 1.264, 15.457], [10.041, 1.197, 9.859], [9.847, 1.083, 12.736], [9.895, 1.526, 5.994], [6.968, 1.588, 15.722], [2.95, 8.216, 5.272], [4.5, 2.611, 15.662], [3.954, 6.67, 8.697], [9.164, 0.274, 14.086], [7.965, 9.854, 19.127], [7.539, 0.433, 5.226], [5.524, 9.154, 5.197], [1.152, 7.424, 11.706], [8.316, 4.594, 7.638], [8.484, 1.532, 10.236], [4.426, 3.384, 8.52], [2.731, 3.292, 12.479], [7.364, 4.328, 8.962], [1.822, 2.256, 10.343], [0.412, 2.685, 6.537], [1.203, 8.597, 7.183], [1.874, 0.763, 8.162], [1.94, 2.366, 6.121], [7.753, 5.375, 10.132], [8.143, 9.323, 13.791], [10.326, 4.081, 5.972], [7.068, 9.426, 5.667], [8.041, 10.284, 8.267], [0.317, 2.795, 8.166], [5.17, 8.756, 10.0], [1.322, 3.507, 13.372], [9.375, 7.399, 7.218], [2.1, 6.208, 6.766], [9.219, 7.242, 5.6], [4.06, 9.236, 5.927], [2.875, 1.327, 6.972], [4.681, 0.213, 16.621], [3.12, 4.274, 8.192], [8.546, 5.795, 5.275], [8.796, 5.759, 15.52], [5.051, 0.362, 14.162], [1.636, 7.568, 5.994], [8.565, 1.55, 11.86], [5.764, 4.244, 8.167], [7.75, 2.861, 9.698], [3.233, 2.364, 11.154], [8.265, 1.59, 6.103], [4.083, 8.28, 8.971], [1.381, 7.618, 10.121], [4.29, 3.148, 10.15], [7.716, 0.107, 9.822], [0.289, 7.352, 5.067], [3.415, 0.221, 5.928], [7.18, 9.39, 12.566], [2.593, 8.585, 9.687], [9.588, 9.929, 7.931], [8.09, 6.971, 16.322], [3.885, 0.993, 11.552], [8.479, 5.629, 13.954], [7.849, 1.303, 7.681], [10.303, 8.498, 7.981], [2.657, 5.803, 8.241], [1.586, 6.116, 9.45], [7.112, 9.356, 7.299], [8.732, 4.411, 6.094], [4.313, 8.902, 7.478], [8.168, 8.371, 5.066], [0.919, 1.684, 9.16], [1.697, 3.452, 14.968], [10.444, 8.111, 9.542], [4.19, 2.051, 7.617], [7.878, 3.098, 5.601], [4.078, 9.892, 18.441], [8.383, 4.404, 16.32], [5.379, 8.334, 18.526], [7.755, 3.126, 20.069], [0.759, 4.237, 23.933], [2.668, 8.929, 19.552], [4.261, 4.238, 23.933], [0.76, 9.487, 23.934], [9.512, 1.828, 21.924], [4.686, 0.525, 20.013], [2.061, 0.055, 14.586], [7.76, 9.486, 23.933], [6.591, 8.12, 16.668], [0.598, 9.324, 14.049], [7.732, 4.297, 18.309], [4.262, 9.486, 23.933], [2.441, 6.993, 19.658], [6.011, 9.803, 22.114], [6.009, 1.83, 21.924], [9.512, 9.803, 22.113], [0.812, 6.039, 20.341], [2.352, 6.297, 17.737], [6.073, 6.936, 19.774], [2.51, 8.336, 23.504], [4.257, 7.046, 23.871], [9.342, 8.239, 13.545], [9.512, 3.086, 23.506], [10.425, 5.987, 15.874], [4.261, 5.671, 22.403], [7.763, 4.237, 23.934], [7.763, 7.044, 23.874], [4.262, 1.796, 23.88], [9.555, 6.851, 19.742], [2.51, 4.555, 22.115], [7.603, 0.507, 20.225], [4.138, 3.215, 20.107], [9.512, 4.55, 22.111], [6.011, 3.086, 23.507], [9.512, 8.335, 23.505], [7.945, 8.316, 19.641], [0.761, 7.044, 23.878], [4.262, 0.424, 22.408], [2.505, 7.082, 21.92], [4.24, 6.156, 20.169], [0.762, 1.796, 23.879], [9.421, 10.452, 18.675], [9.488, 1.935, 19.767], [1.088, 7.508, 16.581], [2.513, 1.834, 21.926], [10.478, 9.173, 16.087], [0.962, 10.121, 18.253], [2.511, 3.088, 23.508], [0.802, 0.686, 20.178], [2.479, 9.14, 17.044], [2.357, 2.352, 19.717], [6.012, 4.554, 22.116], [6.012, 7.079, 21.922], [5.829, 2.25, 19.892], [9.485, 5.384, 18.486], [0.5, 1.187, 16.977], [7.175, 9.958, 17.736], [7.762, 0.421, 22.406], [0.76, 5.673, 22.404], [0.541, 3.206, 19.61], [7.735, 5.838, 20.281], [7.761, 1.794, 23.876], [0.762, 0.423, 22.407], [6.294, 5.861, 18.086], [7.763, 5.67, 22.404], [9.514, 7.079, 21.922], [6.011, 8.336, 23.504], [2.512, 9.807, 22.116], [0.785, 4.964, 12.885], [2.805, 6.406, 12.873], [5.176, 9.829, 11.873], [2.562, 3.338, 17.812], [4.379, 4.528, 17.14], [9.247, 6.087, 11.973], [0.353, 10.41, 12.333], [2.633, 0.876, 18.356], [3.801, 9.164, 14.936], [5.998, 3.173, 18.108], [8.928, 2.534, 17.92], [3.972, 8.26, 12.93], [8.711, 0.642, 16.404], [1.835, 7.73, 14.64], [0.322, 8.03, 18.574], [7.444, 9.319, 15.255], [0.124, 2.417, 13.185], [5.02, 7.505, 15.766], [0.347, 3.911, 17.166], [2.512, 1.605, 16.038]]}, "structure_after_r2SCAN": {"cell_angstrom": [10.5, 10.5, 29.0], "elements": "Si O Si O O O O O O Si O O O O Si Si O Si O Si O O O O Si O Si Si O O Si O O Si Si Si O O O Si O Si O O O Si Si Si Si O O O O O O O O O O O Si Si O O Si O O Si O O O O Hf O O O O O O O O O O O Hf Hf Hf O Hf O O O O O Hf Hf O O Hf O Hf O O O Hf O O O O Hf Hf O O Hf O O O O Hf Hf O O Hf Hf O O Hf O O Hf O O O Hf Hf O O O Hf O Hf O Hf O O La Y O La La O O Y O O O Y O O O O O La Y", "tags": "11101010110010101110000110000110000010011010110111100110111000100001110011112122211211121222111221212222121122212221211121121112211112211221222211111111111111111111", "positions_angstrom": [[5.513, 0.553, 15.219], [10.075, 1.194, 9.865], [9.97, 0.658, 12.547], [9.895, 1.526, 5.994], [7.043, 0.877, 15.403], [2.95, 8.216, 5.272], [4.544, 1.869, 15.423], [3.954, 6.67, 8.697], [9.301, -0.273, 13.823], [8.043, 9.061, 18.767], [7.539, 0.433, 5.226], [5.524, 9.154, 5.197], [1.235, 7.377, 11.722], [8.316, 4.594, 7.638], [8.511, 1.489, 10.262], [4.426, 3.384, 8.52], [2.952, 2.995, 12.453], [7.34, 4.277, 8.926], [1.888, 2.237, 10.307], [0.412, 2.685, 6.537], [1.203, 8.597, 7.183], [1.874, 0.763, 8.162], [1.94, 2.366, 6.121], [7.652, 5.333, 10.095], [8.233, 8.87, 13.442], [10.326, 4.081, 5.972], [7.068, 9.426, 5.667], [8.041, 10.284, 8.267], [0.317, 2.795, 8.166], [5.349, 8.638, 9.84], [1.472, 3.1, 13.257], [9.375, 7.399, 7.218], [2.1, 6.208, 6.766], [9.219, 7.242, 5.6], [4.06, 9.236, 5.927], [2.875, 1.327, 6.972], [4.799, -0.573, 16.319], [3.12, 4.274, 8.192], [8.546, 5.795, 5.275], [8.819, 5.053, 15.261], [5.057, -0.273, 13.898], [1.636, 7.568, 5.994], [8.663, 1.389, 11.879], [5.764, 4.244, 8.167], [7.799, 2.845, 9.734], [3.347, 2.173, 11.05], [8.265, 1.59, 6.103], [4.135, 8.261, 8.944], [1.427, 7.66, 10.139], [4.345, 3.134, 10.143], [7.724, 0.099, 9.815], [0.289, 7.352, 5.067], [3.415, 0.221, 5.928], [7.291, 9.129, 12.234], [2.671, 8.591, 9.717], [9.588, 9.929, 7.931], [8.136, 6.252, 16.119], [3.989, 0.768, 11.262], [8.445, 5.044, 13.702], [7.849, 1.303, 7.681], [10.303, 8.498, 7.981], [2.657, 5.803, 8.241], [1.647, 6.115, 9.518], [7.112, 9.356, 7.299], [8.732, 4.411, 6.094], [4.313, 8.902, 7.478], [8.168, 8.371, 5.066], [0.935, 1.682, 9.15], [1.846, 2.949, 14.842], [10.498, 8.101, 9.531], [4.19, 2.051, 7.617], [7.878, 3.098, 5.601], [4.147, 9.073, 18.103], [8.422, 3.658, 15.988], [5.478, 7.534, 18.14], [7.824, 2.306, 19.726], [0.822, 3.405, 23.567], [2.751, 8.108, 19.2], [4.323, 3.406, 23.567], [0.823, 8.654, 23.567], [9.575, 0.996, 21.558], [4.736, -0.308, 19.685], [2.122, -0.657, 14.212], [7.823, 8.653, 23.566], [6.672, 7.478, 16.275], [0.731, 8.629, 13.517], [7.765, 3.473, 17.964], [4.324, 8.654, 23.567], [2.48, 6.177, 19.268], [6.074, 8.971, 21.747], [6.072, 0.998, 21.558], [9.574, 8.971, 21.746], [0.865, 5.228, 19.973], [2.401, 5.486, 17.353], [6.129, 6.113, 19.391], [2.573, 7.504, 23.138], [4.32, 6.214, 23.505], [9.348, 7.721, 13.125], [9.574, 2.254, 23.14], [10.447, 5.259, 15.546], [4.324, 4.839, 22.037], [7.826, 3.404, 23.568], [7.826, 6.212, 23.508], [4.325, 0.964, 23.514], [9.62, 6.071, 19.369], [2.573, 3.723, 21.749], [7.68, -0.312, 19.884], [4.224, 2.379, 19.797], [9.574, 3.718, 21.745], [6.074, 2.254, 23.141], [9.574, 7.503, 23.138], [8.011, 7.522, 19.257], [0.824, 6.212, 23.511], [4.325, -0.408, 22.042], [2.568, 6.25, 21.554], [4.285, 5.354, 19.791], [0.824, 0.963, 23.513], [9.502, 9.648, 18.32], [9.569, 1.134, 19.42], [1.173, 6.775, 16.127], [2.575, 1.001, 21.559], [10.583, 8.379, 15.64], [1.047, 9.321, 17.897], [2.574, 2.256, 23.142], [0.881, -0.138, 19.821], [2.573, 8.365, 16.691], [2.44, 1.529, 19.378], [6.075, 3.721, 21.749], [6.074, 6.247, 21.555], [5.899, 1.415, 19.533], [9.512, 4.593, 18.158], [0.584, 0.416, 16.653], [7.238, 9.254, 17.4], [7.825, -0.411, 22.04], [0.823, 4.841, 22.038], [0.612, 2.39, 19.331], [7.792, 5.043, 19.929], [7.824, 0.962, 23.509], [0.825, -0.409, 22.041], [6.293, 4.974, 17.771], [7.826, 4.838, 22.038], [9.577, 6.246, 21.556], [6.074, 7.504, 23.137], [2.575, 8.975, 21.75], [0.906, 4.511, 12.695], [2.995, 5.869, 12.336], [5.239, 9.561, 11.737], [2.619, 2.545, 17.554], [4.393, 3.779, 16.83], [9.237, 5.684, 11.782], [0.355, 9.959, 11.964], [2.723, 0.073, 17.997], [3.858, 8.436, 14.626], [6.058, 2.324, 17.762], [9.018, 1.763, 17.579], [4.115, 7.723, 12.561], [8.804, -0.055, 16.102], [2.005, 6.999, 14.27], [0.412, 7.237, 18.21], [7.559, 8.668, 14.897], [0.421, 1.866, 13.052], [5.13, 6.808, 15.377], [0.442, 3.22, 16.912], [2.545, 0.882, 15.699]]}, "run_times": ["melt and quench of 2 cells with the learned potential PET-MAD, 64 runs (164 atoms): 2,555 to 6,030 s each on 4 vCPUs (AMD EPYC, Intel Xeon).", "r²SCAN relaxation, 128 runs (164 atoms): 91 to 1,056 s each on 16 vCPUs (AMD EPYC, Intel Xeon).", "HSE06 single point, 4 runs (164 atoms): 394 to 1,043 s each on 16 vCPUs (AMD EPYC, Intel Xeon)."]}